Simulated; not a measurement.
{"formula": "NaFe2Cl6", "space_group": "C2", "property": "relaxed structure and formation energy", "method": {"name": "r²SCAN+U+rVV10 (U = 2.5 eV on Fe)", "program": "dft", "known_error": "On oxides and halides with a U in our tests, it missed measured formation enthalpies by 0.03 eV per atom and volumes by 2% on average. Its competing phases and elements may have used any of our builds. Put on one zero, their energies agreed within 0.13 meV per atom in nine of ten, but about one magnetic run in fifty ended in another state."}, "notes": ["A learned potential took the relaxation's first steps, and DFT finished it. No distortion of lower symmetry was looked for, except any that an order of spins or orbitals brings, so the crystal may be unstable against one.", "The hull is built from a list of measured and predicted phases of these elements, in the same method. Most of those were relaxed by a learned potential and then loosely by DFT, which in a few left the potential's cell as it was.", "The energies of the metals with a U, and of O₂, F₂ and Cl₂, each have a shift that is fitted to measured formation enthalpies.", "A label such as Na1 counts that element's sites, in the structure's order.", "The formation energy is relative to bcc Na, Fe's fitted energy and Cl₂'s fitted energy.", "In our tests on five chlorides and bromides, the gap in r²SCAN with a U was up to 1.5 eV too narrow.", "r²SCAN+U+rVV10 can choose the wrong magnetic order, or give one to a crystal that really has none.", "With a U, an order of the d orbitals can distort a crystal far more than it really does."], "caution": "Some of these results are doubtful; see the notes after them.", "values": {"formation_energy_eV_per_atom": -1.268, "energy_above_hull_meV_per_atom": 71, "band_gap_eV": 1.3, "gap_is_direct": false, "least_direct_gap_eV": 1.37, "density_g_per_cm3": 2.47, "volume_Å3_per_atom": 25.92, "magnetic_order": "antiferromagnetic", "kind_of_order_is_decided_in_this_method": false, "net_moment_μB_per_formula_unit": 0.0, "dimensions_of_bonding": 3, "is_polar": true, "nearest_neighbours_Å": {"Fe–Cl": 2.18, "Na–Cl": 2.67}, "neighbours": {"Na1 and Na2": "6 Cl at 2.67 to 2.86 Å [NaCl₆ octahedron, angles 80 to 97°]", "Fe1": "4 Cl (1 at 2.18, 1 at 2.20 and 2 at 2.24 Å) [FeCl₄ tetrahedron]", "Fe2": "4 Cl at 2.22 to 2.43 Å [FeCl₄ tetrahedron, angles 101 to 124°]", "Cl1 and Cl3": "1 Fe at 2.20 to 2.26 Å and 2 Na at 2.68 to 2.86 Å", "Cl2 and Cl4": "1 Fe at 2.18 to 2.22 Å and 1 Na at 2.67 to 2.75 Å", "Cl5 and Cl6": "2 Fe at 2.24 to 2.43 Å (108 to 114° apart)"}, "shortest_distances_of_other_pairs_Å": {"Fe–Fe": 3.78}, "lowest_mixture_of_other_formulas": [{"formula": "FeCl3", "space_group": "R-3", "share_of_atoms": 0.444, "formation_energy_eV_per_atom": -1.054, "structure_is_from": "the Materials Project"}, {"formula": "FeCl2", "space_group": "C2/m", "share_of_atoms": 0.333, "formation_energy_eV_per_atom": -1.217, "structure_is_from": "the Materials Project"}, {"formula": "NaCl", "space_group": "Fm-3m", "share_of_atoms": 0.222, "formation_energy_eV_per_atom": -2.091, "structure_is_from": "the Materials Project"}], "energy_above_that_mixture_meV_per_atom": 71}, "structure": {"cell": {"a": 12.719, "b": 11.504, "c": 6.485, "beta": 100.41}, "sites": [["Na", "2a", 0, 0, 0], ["Na", "2b", 0, 0.2057, 0.5], ["Fe", "4c", 0.1943, 0.5188, 0.5404], ["Fe", "4c", 0.2032, 0.6983, 0.031], ["Cl", "4c", 0.1172, 0.1849, 0.8862], ["Cl", "4c", 0.1168, 0.8413, 0.8436], ["Cl", "4c", 0.1295, 0.019, 0.3956], ["Cl", "4c", 0.1321, 0.3655, 0.3616], ["Cl", "4c", 0.1336, 0.6762, 0.3531], ["Cl", "4c", 0.1356, 0.5221, 0.8465]], "relaxed_in": "r²SCAN+U+rVV10 (U = 2.5 eV on Fe)", "before_relaxation": {"source": "a calculated one from the Alexandria database", "space_group": "C2/c", "cell": {"a": 13.073, "b": 12.237, "c": 6.665, "beta": 101.58}, "sites": [["Na", "4e", 0, 0.1127, 0.25], ["Fe", "8f", 0.2035, 0.418, 0.2872], ["Cl", "8f", 0.1225, 0.0745, 0.6438], ["Cl", "8f", 0.1328, 0.2718, 0.1289], ["Cl", "8f", 0.1424, 0.4311, 0.5923]]}}, "notes_on_the_results": {"notes": ["The crystal's relaxation began in space group C2/c with 18 atoms in the primitive cell, and didn't keep that symmetry.", "Through its 6 Cl, each Na shares edges with 2 Na, and corners with 6 Fe. Through its 4 Cl, each Fe shares corners with 3 Na and 2 Fe (Fe–Cl–Fe 108 to 114°).", "No other structure of this formula was found to lie lower.", "The magnetic order is undecided, since the lowest states are too close to rank with confidence.", "Occupations of the d shells' natural orbitals, out of 1 for each spin, with U = 2.5 eV on Fe: Fe1, majority 1.00 × 5 and minority 0.25, 0.24, 0.23, 0.13, 0.12; Fe2, majority 1.00 × 2, 0.99 × 3 and minority 0.99, 0.13, 0.10, 0.06, 0.05.", "The electrons with a U may settle in several states, and this is the lowest that a search found in this cell. The orbitals with a U have less symmetry than the starting structure, and the atoms were free to follow.", "The band gap is indirect, from the zone-boundary point k = (1, 0, 0) to the zone-boundary point k = (0, 0, 0.5). The least direct gap lies at the zone-boundary point k = (0.5, 0.5, −0.5). Here k is in the reciprocal axes of the conventional cell."]}, "run_times": {"relaxation_and_ground_state": ["The learned potential PET-OMat, first guess at the structure, which DFT may not use (18 atoms): 8 s on 4 vCPUs (AMD EPYC).", "r²SCAN+U+rVV10 single point (18 atoms, 24 k-points, spin-polarised): 1.9 min on 4 vCPUs (Intel Xeon 6975P-C).", "r²SCAN+U+rVV10 search for the lowest filling of the orbitals, 2 runs (18 atoms, spin-polarised, light settings): 1.7 min (8 k-points) and 16 min (9 k-points) on 4 vCPUs.", "r²SCAN+U+rVV10 search for the lowest filling of the orbitals (18 atoms, 9 k-points, spin-polarised, light settings): 18 s on one H100 GPU.", "r²SCAN+U+rVV10 single point, 3 runs (18 atoms, 24 k-points, spin-polarised): 33 to 61 s each on 4 vCPUs, summing to 2.4 min.", "r²SCAN+U+rVV10 single point, 3 runs (18 atoms, spin-polarised): from 10 s (12 k-points, light settings) to 32 s (90 k-points) on 16 vCPUs (AMD EPYC), summing to 59 s.", "r²SCAN+U+rVV10 single point (18 atoms, 12 k-points, spin-polarised, light settings): 3 s on one H100 GPU.", "r²SCAN+U+rVV10 relaxation, 5 runs (18 atoms, spin-polarised): from 13 s (24 k-points, 2 steps) to 62 s (90 k-points, 2 steps) on 16 vCPUs, summing to 3.6 min.", "r²SCAN+U+rVV10 relaxation (18 atoms, 48 k-points, spin-polarised, 6 steps): 3.0 min on 4 vCPUs (AMD EPYC 9R45).", "r²SCAN+U+rVV10 relaxation (18 atoms, 96 k-points, spin-polarised, 2 steps): 6 s on one H100 GPU.", "r²SCAN+U+rVV10 single point (18 atoms, 24 k-points, light settings): 57 s on 4 vCPUs (Intel Xeon).", "r²SCAN+U+rVV10 single point, 19 runs (spin-polarised, light settings): from 15 s (18 atoms, 24 k-points) to 52 s (36 atoms, 12 k-points) on 16 vCPUs, summing to 8.0 min.", "r²SCAN+U+rVV10 single point with band energies, 2 runs (18 atoms, 96 k-points, spin-polarised): 53 s (bands at 85 k-points) and 65 s (bands at 73 k-points) on 16 vCPUs (AMD EPYC).", "Together these used 5.6 vCPU-hours and 27 s of an H100."]}}